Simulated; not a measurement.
{"formula": "SrIrGaSn", "space_group": "R3m", "property": "Mössbauer parameters", "of": {"nucleus": "119Sn"}, "method": {"name": "r²SCAN", "program": "dft", "known_error": "In our tests its isomer shifts missed 27 measured ones by 0.12 mm/s on average, and its splittings were typically a quarter off, and too large for tin(II)."}, "notes": ["The parameters are for atoms at rest. Velocities are for the γ ray of 23.87 keV. The splitting has the sign of eQVzz, for the excited level's tabulated quadrupole moment Q of −132 mb (Stone, IAEA, INDC(NDS)-0833, 2021).", "The isomer shift is against CaSnO₃ or SnO₂, from the density at the nucleus by a straight line that is fitted to the measured shifts of 27 sites. How well it ranks similar crystals hasn't been tested.", "Spin–orbit coupling is left out, which can move the gradients at and beside Ir and Sn. In our tests it moved some heavy elements' by next to nothing, and Bi's in Bi₂Se₃ by over half."], "structure": {"cell": {"a": 4.383, "c": 17.395}, "sites": [["Sr", "3a", 0, 0, 0], ["Ir", "3a", 0, 0, 0.1944], ["Ga", "3a", 0, 0, 0.5518], ["Sn", "3a", 0, 0, 0.7997]], "relaxed_in": "r²SCAN", "starting_structure": "a calculated one from the Alexandria database"}, "values": {"sites": {"Sn": {"isomer_shift_mm_per_s": 1.86, "quadrupole_splitting_mm_per_s": -0.28, "Vzz_1e21_V_per_m2": 3.34, "asymmetry": 0, "Vzz_axis": "along c"}}}, "ground_state": {"method": "r²SCAN", "program": "dft", "energy_above_hull_meV_per_atom": 89, "magnetic_order": "none"}, "notes_on_the_results": {"notes": ["By Löwdin's projections, Sn's valence shell holds 1.31 s and 2.65 p electrons, of which the p orbital along the axis of Vzz holds 0.90 electrons, and the two across it 0.87 each on average. These counts move charge from anions to cations, so they compare only between sites with like neighbours, and to about 0.03 electron. In our tests an imbalance of under 0.2 electron followed the gradient poorly. In a few test crystals an s electron was worth about +3.6 mm/s of shift, and a p electron −0.4."]}, "run_times": {"this_property": ["r²SCAN single point with electric field gradients, 2 runs (4 atoms): 16 s (5,324 k-points) and 40 s (12,800 k-points) on 16 vCPUs.", "r²SCAN single point (4 atoms, 2,560 k-points): 55 s on 4 vCPUs (Intel Xeon).", "Together these used 19 vCPU-minutes."]}}